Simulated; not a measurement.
{"formula": "ScZr2Ru4Al", "space_group": "R-3m", "property": "electric field gradients and quadrupole couplings", "method": {"name": "r²SCAN", "program": "dft", "known_error": "In our tests on 74 crystals, 83 quadrupole couplings of various elements lay typically 10% from the measured ones, and within 25% four times in five, though small ones can be far off."}, "notes": ["The gradients are for atoms at rest. Vzz is the tensor's principal value of largest size. A coupling is the size of eQVzz/h, for the isotope's tabulated quadrupole moment Q (Stone, IAEA, INDC(NDS)-0833, 2021). A site's number counts its element's sites in the structure's order."], "caution": "Some of these results are doubtful; see the notes after them.", "structure": {"cell": {"a": 4.501, "c": 21.92}, "sites": [["Sc", "3a", 0, 0, 0], ["Zr", "6c", 0, 0, 0.2463], ["Ru", "6c", 0, 0, 0.1257], ["Ru", "6c", 0, 0, 0.3773], ["Al", "3b", 0, 0, 0.5]], "relaxed_in": "r²SCAN", "starting_structure": "a calculated one from the Alexandria database"}, "values": {"sites": {"Sc": {"Vzz_1e21_V_per_m2": 0.59, "asymmetry": 0.0, "isotope": "45Sc", "quadrupole_coupling_size_MHz": 3.12, "highest_NQR_line_MHz": 0.668}, "Zr": {"Vzz_1e21_V_per_m2": 0.5, "asymmetry": 0.0, "isotope": "91Zr", "quadrupole_coupling_size_MHz": 2.12, "highest_NQR_line_MHz": 0.635}, "Ru1": {"Vzz_1e21_V_per_m2": 7.51, "asymmetry": 0.0, "isotope": "101Ru", "quadrupole_coupling_size_MHz": 83.5, "highest_NQR_line_MHz": 25.1}, "Ru2": {"Vzz_1e21_V_per_m2": -3.85, "asymmetry": 0.0, "isotope": "101Ru", "quadrupole_coupling_size_MHz": 42.8, "highest_NQR_line_MHz": 12.8}, "Al": {"Vzz_1e21_V_per_m2": -0.47, "asymmetry": 0.0, "Vzz_axis": "along c (towards a neighbouring Ru)", "isotope": "27Al", "quadrupole_coupling_size_MHz": 1.66, "highest_NQR_line_MHz": 0.499}}}, "ground_state": {"method": "r²SCAN", "program": "dft", "energy_above_hull_meV_per_atom": 9, "magnetic_order": "none"}, "notes_on_the_results": {"notes": ["By Löwdin's projections, Al's p orbital along the axis of Vzz holds 0.78 electrons, and the two across it 0.75 each on average. These counts move charge from anions to cations, so they compare only between sites with like neighbours, and to about 0.03 electron. In our tests an imbalance of under 0.2 electron followed the gradient poorly.", "At Sc, Zr, Ru1 and Ru2, a coarser mesh of k-points may change the gradient by up to a quarter, or by 0.04 × 10²¹ V/m² where it is small."]}, "run_times": {"this_property": ["r²SCAN single point with electric field gradients (8 atoms, 2,916 k-points): 10 s on 16 vCPUs (AMD EPYC).", "r²SCAN single point with electric field gradients (8 atoms, 1,372 k-points): 14 s on 4 vCPUs (AMD EPYC).", "r²SCAN single point (8 atoms, 864 k-points): 18 s on 4 vCPUs (AMD EPYC).", "Together these used 4.8 vCPU-minutes."]}}